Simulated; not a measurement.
{"formula": "SrEu2SbBr3", "space_group": "P4/mmm", "property": "optical response and colour of a metal", "method": {"name": "r²SCAN+rVV10", "program": "dft", "known_error": "In our tests on 21 metals, its reflectance near 633 nm missed the measured one by 4 percentage points in the median, but by 19 to 28 in copper, TiN and AuAl₂, and in an earlier test by 38 in VN."}, "notes": ["The spectrum is that of independent particles, without local fields or spin–orbit coupling. The free electrons' damping isn't calculated, but taken as 0.1 eV. The transitions between bands are smeared by 0.1 eV, and their lifetimes, which would smooth peaks and dips, are left out.", "A reflectance is a flat surface's at normal incidence, and the colour is that of its mirror reflection in daylight. They and ε are means over polarisations. The film is free-standing and has that mean ε, and the sunlight is AM1.5G. The sphere is far smaller than the wavelength, and a value for a range is a mean over photon energy.", "These are the figures of the magnetic order that is given, and can change much with that order. The plasma energy and colour can be far off if the moments are false. r²SCAN+rVV10 misplaces the f levels of Eu, so the transitions from or to them are unreliable.", "The remaining notes are on the crystal's structure and ground state.", "r²SCAN can make the volume of a compound of divalent Eu 5% too small."], "caution": "Some of these results are doubtful; see the notes after them.", "values": {"unscreened_plasma_energy_of_free_electrons_eV": null, "polarisation_of_plasmon_and_onset": "none, as they are those of the mean ε", "lowest_plasmon_eV": null, "interband_onset_eV": null, "reflectance_percent": {"450 nm": 18, "550 nm": 20, "633 nm": 20, "650 nm": 20}, "permittivity_at_633_nm": {"ε1": 6.1, "ε2": 2.4}, "interband_ε2": {"0.5 eV": 3.8, "0.75 eV": 2.9, "1 eV": 1.9, "1.25 eV": 1.3, "1.5 eV": 1.0, "2 eV": 2.5, "3 eV": 2.7, "5 eV": 3.6}, "colour_CIELAB": {"L*": 52, "a*": -2, "b*": 4, "C*": 4}, "sunlight_absorbed_by_an_opaque_piece_percent": 82, "daylight_through_a_10_nm_film_percent": 71, "width_of_hyperbolic_range_eV": 0.0, "absorption_of_a_small_sphere_in_water_um2_per_um3": {"400 to 700 nm": 9.4, "700 to 1350 nm": 2.5}, "mean_interband_ε2_from_800_to_2500_nm": 2.1}, "structure": {"cell": {"a": 6.297, "c": 6.336}, "sites": [["Sr", "1a", 0, 0, 0], ["Eu", "2e", 0, 0.5, 0.5], ["Sb", "1b", 0, 0, 0.5], ["Br", "1d", 0.5, 0.5, 0.5], ["Br", "2f", 0, 0.5, 0]], "relaxed_in": "r²SCAN+rVV10", "starting_structure": "a calculated one from the Open Quantum Materials Database"}, "ground_state": {"method": "r²SCAN+rVV10", "program": "dft", "energy_above_hull_meV_per_atom": 52, "magnetic_order": "ferromagnetic", "kind_of_order_is_decided_in_this_method": false}, "notes_on_the_results": {"notes": ["In this method it is a semimetal, whose few free carriers depend on how the Fermi level is smeared. Their plasma energy comes out about 0.2 eV (0.2 across c and 0.1 along c), which is too rough to count as a value, and the plasmon gets none either.", "Up to 8 eV, the mean ε₂ of the transitions between bands has local peaks of 3.3 at 2.5 eV, 3.7 at 4.9 eV and 4.5 at 7.5 eV. It is already over 1 at 0.3 eV, the lowest energy that is looked at, so no onset is given.", "The absorption of a small sphere of it in water has no strong, clear peak between 0.5 and 5 eV, but rises to 33 μm² per μm³ by 5 eV. The sphere's plasmon needs ε₁ near −3.5 and a small ε₂.", "The remaining notes are on the crystal's structure and ground state.", "The magnetic order is undecided, since the lowest states are too close to rank with confidence.", "r²SCAN puts europium's filled 4f states too high, which often closes a gap, and then makes its magnetic order unreliable. In that functional the crystal's electrons nearly fill whole bands, so the real one may well be a semiconductor.", "Spin–orbit coupling takes the ground state's density of states at the Fermi level from 0.02 to 0.10 per eV per atom.", "r²SCAN+rVV10 can choose the wrong magnetic order in a metal."]}, "run_times": {"this_property": ["r²SCAN+rVV10 single point with independent-particle optics (7 atoms, 384 k-points, 143 bands, k·p interpolation between the k-points, spin-polarised): 51 s on 16 vCPUs (Intel Xeon)."]}}